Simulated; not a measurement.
{"formula": "Zr6MoTe2", "space_group": "P-62m", "property": "Bader charges", "method": {"name": "r²SCAN, with Bader's analysis of the density", "program": "our DFT code", "known_error": "In our tests on over 100 crystals, our DFT code's and VASP's mean charges of an element differed by 0.01 e in the median, and by about 0.3 e at most, in perchlorates, where our DFT code's match a calculation with all the electrons."}, "notes": ["Sites are numbered by element in the order of the structure's list, and are given only where an element's atoms differ by 0.05 e or more.", "A Bader charge is not an oxidation state: in a salt it's usually smaller, and in an alloy it also counts how the atoms share the space.", "Our own script averages the atoms' charges, and gives any maximum of the density on a bond between two like atoms of a non-metal or metalloid to those atoms.", "Electrons between the atoms, as in an electride, count as an atom's unless the density has a maximum there.", "The values leave out spin–orbit coupling."], "caution": "The crystal's structure or ground state is in some doubt; see the notes after the results.", "values": {"mean_charges_e": {"Zr": 0.9, "Mo": -2.08, "Te": -1.66}, "charges_of_unlike_sites_e": {"Zr1": 0.94, "Zr2": 0.87}, "mean_basin_volumes_Å3": {"Zr": 18.3, "Mo": 27.3, "Te": 30.4}}, "structure": {"cell": {"a": 7.899, "c": 3.664}, "sites": [["Zr", "3f", 0.4052, 0, 0], ["Zr", "3g", 0.7496, 0, 0.5], ["Mo", "1a", 0, 0, 0], ["Te", "2d", "1/3", "2/3", 0.5]], "relaxed_in": "r²SCAN", "starting_structure": "a calculated one from the Open Quantum Materials Database"}, "ground_state": {"method": "r²SCAN", "program": "our DFT code", "energy_above_hull_meV_per_atom": 41, "magnetic_order": "ferromagnetic", "kind_of_order_is_decided_in_this_method": false}, "notes_on_the_results": {"notes": ["The remaining notes are on the crystal's structure and ground state.", "The magnetic order is undecided, since the lowest states are too close to rank with confidence. DFT often gives a metal weak moments that the real one lacks, so this one's may not be real."]}, "run_times": {"this_property": ["Our DFT code, r²SCAN single point with Bader charges (9 atoms, 672 k-points, spin-polarised): 37 s on 16 vCPUs (AMD EPYC)."]}}